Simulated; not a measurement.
{"formula": "CsCrP2Se4S3", "space_group": "C2", "property": "magnetic ground state among collinear orders", "method": {"name": "r²SCAN+rVV10", "program": "dft", "known_error": "On insulators without a U in our tests, it told rightly whether a magnet has a net moment or is an antiferromagnet in 124 of 135, missed measured ordered moments by 0.4 μB on average, and gave an order to 9 of 22 that really have none. Its competing phases and elements may have used any of our builds. Put on one zero, their energies agreed within 0.13 meV per atom in nine of ten, but about one magnetic run in fifty ended in another state."}, "notes": ["The moments are spins alone, and a site's is that within a sphere whose radius is about 0.4 of its atom's shortest bond.", "Without a U, the gap in r²SCAN+rVV10 of a compound with moments on an open d shell can be several times too narrow."], "caution": "Some of these results are doubtful; see the notes after them.", "structure": {"cell": {"a": 8.895, "b": 9.803, "c": 6.797, "beta": 99.5}, "sites": [["Cs", "2a", 0, 0, 0], ["Cr", "2b", 0, 0.5731, 0.5], ["P", "4c", 0.1963, 0.2328, 0.5746], ["Se", "4c", 0.1529, 0.6028, 0.2187], ["Se", "4c", 0.1859, 0.7492, 0.6819], ["S", "2b", 0, 0.1036, 0.5], ["S", "4c", 0.1431, 0.4032, 0.7144]], "relaxed_in": "r²SCAN+rVV10", "starting_structure": "a calculated one from the Open Quantum Materials Database"}, "values": {"magnetic_order": "antiferromagnetic", "kind_of_order_is_decided_in_this_method": true, "net_moment_μB_per_formula_unit": 0.0, "site_moments_μB": {"Cr": [2.77, -2.77]}, "list_of_orders": [{"order": "the ground state's order (spins opposed in all of the Cr–Cr pairs at 6.62 Å and all at 6.80 Å)", "energy_meV_per_magnetic_atom": -6.1}, {"order": "spins opposed in all of the Cr–Cr pairs at 6.62 Å and none at 6.80 Å", "energy_meV_per_magnetic_atom": -5.6}, {"order": "spins opposed in half of the Cr–Cr pairs at 6.62 Å and none at 6.80 Å", "energy_meV_per_magnetic_atom": -4.6}, {"order": "spins opposed in half of the Cr–Cr pairs at 6.62 Å and all at 6.80 Å", "energy_meV_per_magnetic_atom": -4.4}, {"order": "parallel spins", "energy_meV_per_magnetic_atom": 0}]}, "ground_state": {"method": "r²SCAN+rVV10", "program": "dft", "energy_above_hull_meV_per_atom": 0}, "notes_on_the_results": {"notes": ["By their coarse meshes of k-points, the list's energies can be several meV off.", "Spins are opposed in all of the Cr–Cr pairs at 6.62 Å and in all at 6.80 Å. With its spins parallel, the net moment is 3.00 μB per formula unit, which counts the spin outside the spheres too.", "This is the lowest state found from seven collinear starts. The list's distances and energies, per Cr, are from rougher runs with fewer k-points, on the structure relaxed from parallel spins. With the full k-points, and relaxed only where that promised a gain, this state lies 5.7 meV per Cr below parallel spins. Relaxing this order promised next to no gain, so its structure is the one to which the parallel start relaxed. The list leaves out further states, from +0.1 up."]}}